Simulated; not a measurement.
{"step": "C2H2* → 2 CH*", "face": "Al₃Sc(111)", "about": "Part of a network of reactions for the thermal atomic layer deposition of Al3Sc on itself. The slab was cut from the crystal at rev-vdW-DF2's lattice (a = 4.094 Å), and is 7.3 Å thick, with its lowest 50% of atoms held and Al and Sc outermost. In rev-vdW-DF2 it had the lowest surface energy of 9 endings of 5 low-index faces that aren't polar, each in its smallest cell, at chemical potentials midway between those of the film's equilibria with its two neighbouring solids. In rev-vdW-DF2's tests of this slab with Cl, CO and an adatom, a finer k-mesh than the energies' moved an energy of adsorption by up to 0.03 eV (2.3%), a wider cell (where the site was the same) by 0.04 eV (2.8%), and more held layers by 0.11 eV (7.6%), where the percentages are of those energies' mean size.", "method": "Plane-wave PAW DFT in our DFT code. rev-vdW-DF2 made the structures and vibrations, from starts that learned potentials proposed, and r²SCAN+rVV10, optB88-vdW and RPBE are single points on those structures. optB88-vdW is close kin to rev-vdW-DF2, so their agreement shows little, and RPBE has no dispersion, so it binds large fragments too weakly. A star marks what is adsorbed. Each fragment is alone in its cell on a clean face, where a film that grows is crowded and rough. Energies are electronic, with no zero-point energy unless they say so. The slab is Al48Sc16, with its lowest 32 atoms held, in a cell of 1.16 nm² by 22.5 Å, with a dipole correction. Its k-mesh is 2×2 shifted for structures and 3×3 shifted for energies, which are extrapolated from a Gaussian smearing of 0.2 eV. Each energy had a search for lower electronic states. rev-vdW-DF2's also tested for a magnet, and the other methods have spin only where it found one. Wavenumbers are with the slab held still, so by the reduced mass the stretch of a bond to one of its atoms is too low, by up to about half where that atom is much the lighter. Reactants and products are each at their lowest found, and apart, from runs that aren't among those timed here. Free molecules and solids were relaxed in rev-vdW-DF2 too, in cells and meshes of their own, and each method has one cutoff for them and the slab. Atoms count as bonded within 1.22 times the sum of their covalent radii plus 0.1 Å, and hollows of different stacking aren't told apart.", "search": "The learned potential PET-MAD began 18 scans and 40 guesses with the bonds half made, and refined the lowest, which it also tried at 24 other places. Another learned potential climbed from 32 copies of the lowest tops. DFT tried 2 of the lowest paths, and a lower one may exist. Moves between sites and conformers are taken to be faster than the step. One calculator jumped between all these structures, which is the likely cause of any warning on its trajectory's energy.", "known_errors": ["Against 15 barriers of small molecules on Ru, Rh, Ir and NiAl, derived from measurements (three are those of functionals that match molecular beams, one of them RPBE), the mean absolute error was 0.41 eV (46% of the mean size) in rev-vdW-DF2, 0.50 (55%) in r²SCAN+rVV10, 0.35 (39%) in optB88-vdW and 0.16 (18%) in RPBE. On average rev-vdW-DF2 put the 7 from the gas 0.56 eV (77%) too low, the 5 splittings on the surface 0.29 eV (31%) too low and the 3 recombinations 0.28 eV (22%) too high. In rev-vdW-DF2, 29 differences between them of over 0.2 eV (0.87 on average) were 58% off, and 86% had the right sign. So rev-vdW-DF2 missed our pass mark (0.2 eV and 25%, with differences under 50% off and 85% right in sign). RPBE met it. Trends between faces are barely tested. No measured case had a halogen, a precursor or a large ligand, or was on Mo or a silicide.", "A random 162 steps were searched again on PET-MAD alone, about three times as hard and from another seed. In rev-vdW-DF2 its top was over 0.1 eV lower (about 14% of a typical barrier) in 24, and that much higher in 11. Only 10 of the lower ones were converged saddles that lead to the products, and those were at most 0.5 eV lower.", "As a test of the program alone, VASP made r²SCAN+rVV10 single points on the same structures for 1099 steps of smaller fragments without spin. Its barriers differed from our DFT code's by a mean 0.004 eV (0.6% of their mean size), and by at most 0.03."], "outcome": "The top is a saddle that was converged on DFT's forces, with a negative curvature along its mode. DFT relaxations from its two sides gave the structures before and after it. Those could stop at 0.05 eV/Å, so either may be a shelf and no true minimum.", "top_above_the_reactants_eV": {"rev-vdW-DF2": 1.06, "r²SCAN+rVV10": 1.05, "optB88-vdW": 1.01, "RPBE": 1.18, "range": "0.17 eV, 16% of their mean size (0.05 eV without RPBE)"}, "top_above_the_free_molecule_eV": {"rev-vdW-DF2": -1.29, "r²SCAN+rVV10": -1.47, "optB88-vdW": -1.35, "RPBE": -0.53, "range": "0.94 eV, 81% of their mean size (0.18 eV without RPBE)", "signs": "agree"}, "reaction_energy_eV": {"rev-vdW-DF2": 0.45, "r²SCAN+rVV10": 0.24, "optB88-vdW": 0.34, "RPBE": 0.64, "range": "0.40 eV, 96% of their mean size (0.21 eV without RPBE)", "signs": "agree"}, "rates": {"about": "By transition-state theory, at kT/h over the highest in free energy of the top and the two sides, with no tunnelling, diffusion or count of equivalent paths. Where two fragments meet, a constant is per site, and is to be multiplied by both coverages. The adsorbate's atoms vibrate harmonically on a rigid slab, with imaginary modes and those under 50 cm⁻¹ raised to that, which understates the entropy of what is loosely bound.", "°C": [200, 300, 400], "forward": {"rev-vdW-DF2_zero_point_change_to_the_top_eV": -0.1, "rev-vdW-DF2_prefactor_over_the_top_at_300_°C_per_s": "6.7e+12", "log10_rate_constant_per_s": {"rev-vdW-DF2": [2.5, 4.4, 5.7], "r²SCAN+rVV10": [2.6, 4.5, 5.8], "optB88-vdW": [3.1, 4.9, 6.1], "RPBE": [1.3, 3.3, 4.8], "range": [1.8, 1.6, 1.3], "range_without_RPBE": [0.6, 0.5, 0.4]}}, "backward": {"rev-vdW-DF2_zero_point_change_to_the_top_eV": 0.01, "rev-vdW-DF2_prefactor_over_the_top_at_300_°C_per_s": "5.1e+12", "log10_rate_constant_per_s": {"rev-vdW-DF2": [6.1, 7.3, 8.1], "r²SCAN+rVV10": [3.9, 5.5, 6.5], "optB88-vdW": [5.4, 6.7, 7.6], "RPBE": [6.8, 7.9, 8.6], "range": [2.9, 2.4, 2.1], "range_without_RPBE": [2.2, 1.8, 1.6]}}, "from_the_gas": {"about": "Of an ideal gas that is trapped at every collision, and then either leaves or takes this step, on 15 sites a nm².", "collisions_per_site_and_s_at_10_Pa": [16000.0, 14000.0, 13000.0], "log10_chance_per_collision": {"rev-vdW-DF2": [0.0, 0.0, 0.0], "r²SCAN+rVV10": [0.0, 0.0, 0.0], "optB88-vdW": [0.0, 0.0, 0.0], "RPBE": [0.0, 0.0, -0.1], "range": [0.0, 0.0, 0.1], "range_without_RPBE": [0.0, 0.0, 0.0]}}}, "in_rev-vdW-DF2": {"apart": {"C2H2*": "C to 1 Al and 1 Sc (×2)", "CH*": "C to 3 Al and 1 Sc"}, "along_the_path": {"before": {"eV_against_the_top_on_the_structures_mesh": -0.99, "parting_C1–C3_Å": 1.54, "bonded": "C to 2 Al and 1 Sc (×2)"}, "top": {"eV_against_the_top_on_the_structures_mesh": 0.0, "parting_C1–C3_Å": 2.39, "bonded": "C to 2 Al and 1 Sc (×2)"}, "after": {"eV_against_the_top_on_the_structures_mesh": -0.37, "parting_C1–C3_Å": 3.1, "bonded": "C to 2 Al and 1 Sc (×2)"}}, "at_the_top": {"bonds_to_the_slab_Å": {"C1–Al(s)": [1.99, 2.02], "C1–Sc(s)": [2.23], "C3–Al(s)": [1.99, 2.02], "C3–Sc(s)": [2.23]}, "own_bonds_Å": {"C1–H2": 1.1, "C3–H4": 1.1}, "bader_charge_e": -3.08, "bader_charges_e": {"C1": -1.59, "H2": 0.05, "C3": -1.59, "H4": 0.05}, "work_function_eV": {"clean": 4.43, "with_it": 4.29}, "d_band_centre_of_the_bonded_atoms_when_clean_eV": 1.95, "largest_move_of_a_slab_atom_Å": 0.22, "wavenumbers_cm-1": "398i 299 435 441 470 474 586 594 770 784 3014 3023", "structure_Å": "C1 0.00 0.00 1.05; H2 -0.05 0.08 2.15; C3 1.19 2.07 1.05; H4 1.10 2.07 2.15; Sc(s) 0.05 -1.89 -0.14; Al(s) 1.66 0.42 -0.02; Al(s) -1.57 0.60 -0.02; Sc(s) 2.85 2.97 -0.14; Al(s) -0.11 3.13 -0.02"}}, "notes": ["No barrier was sought between the gas and its adsorbed state."], "run_times": ["a search for a fragment's poses with the learned potential PET-MAD (68 atoms): 251 s on 16 vCPUs (AMD EPYC).", "a search for a step's saddles with the learned potential PET-MAD (68 atoms): 230 s on 16 vCPUs (Intel Xeon).", "rev-vdW-DF2 search for a saddle and its ends in our DFT code, with the learned potential PET-MAD choosing the steps (68 atoms): 383 s on 16 vCPUs (AMD EPYC).", "rev-vdW-DF2 relaxation of a slab in our DFT code (64 atoms): 17 s on 16 vCPUs (AMD EPYC).", "rev-vdW-DF2 single point on a slab in our DFT code, with a search for lower electronic states, 3 runs (64 to 68 atoms): 12 to 187 s each on 16 vCPUs (AMD EPYC).", "r²SCAN+rVV10 single point on a slab in our DFT code, with a search for lower electronic states, 2 runs (64 to 68 atoms): 69 to 83 s each on 16 vCPUs (AMD EPYC).", "optB88-vdW single point on a slab in our DFT code, with a search for lower electronic states, 2 runs (64 to 68 atoms): 29 to 39 s each on 16 vCPUs (AMD EPYC).", "RPBE single point on a slab in our DFT code, with a search for lower electronic states, 2 runs (64 to 68 atoms): 20 to 25 s each on 16 vCPUs (AMD EPYC).", "searches for saddles and their ends with a learned potential, and not DFT (68 atoms): 10 s on one shared H100.", "rev-vdW-DF2 force constants of an adsorbate by finite differences in our DFT code (68 atoms): 249 s on 16 vCPUs (AMD EPYC)."]}